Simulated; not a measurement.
{"material": "amorphous Ti₀.₈Er₀.₂O₁.₆₃N₀.₁₈ on monolayer MoS₂", "family": "amorphous insulators on monolayer channels", "design": {"channel": "MoS2", "host": "Ti", "guest": "Er", "share": 0.2, "nitrogen": 0.1}, "what": "one periodic stack of amorphous Ti₀.₈Er₀.₂O₁.₆₃N₀.₁₈ and monolayer MoS₂, with two interfaces", "formula": "Er8Mo12Ti33H8N8O70S24", "method": "A stack is periodic, with one perfect trigonal prismatic sheet of 12 formula units between the two faces of a film of the insulator. The film was melted and quenched alone by the learned potential PET-MAD, with every mass set to 25 u, and four hydrogens on each face, which extra anions balance (two H₂O in an oxide). Restraints kept it within 21 Å, the anions apart, and each hydrogen on an anion near its face. That potential, with D3's dispersion, laid the sheet on the film and set the stack's height. Then r²SCAN+rVV10 relaxed its atoms for up to about eight steps at Γ, and r²SCAN at one other k-point lined up the sheet and the film's middle by the potentials at their atoms. The insulator's edges are medians over 6 cells of the glass alone, which PET-MAD quenched and r²SCAN relaxed. They are from PBE0 with 1/ε∞ of exact exchange, in one snapshot of PET-MAD's zero-point and 300 K vibrations. The sheet is cut from the 2H crystal, as r²SCAN+rVV10 relaxes that. Its edges are the free sheet's in HSE06, each moved as spin–orbit coupling moves r²SCAN's. The code is our DFT code, but for the crystal, the spin–orbit shifts and the glass's ε∞, which are VASP's.", "check_against_measurements": {"summary": "This method failed its check, against 20 barriers for holes by photoemission on MoS₂ and WS₂ of one or more layers. A change of insulator was 1.31 eV off (root mean square), where 0.5 was allowed and predicting no change gives 1.28. The values were 1.0 eV off, and the worst, one each of TiO₂ and ZnO, 2.5 eV. Three changes of channel on silica were 0.95 eV off, against 0.57. Six conduction edges by internal photoemission were from 0.4 eV too low to 1.4 eV too high. These figures are from before hydrogen was tethered to the anions in the melt. The channel's gap, which the barrier for electrons subtracts, is unchecked, as are the density, the permittivity and the bonds.", "properties": {}}, "known_limit": "Where our DFT code holds a lanthanide's 4f shell in the core, it uses pslibrary's PAW files with an added f projector. That projector was set by agreement with VASP, so a repeat in VASP isn't wholly independent.", "caveats": ["The barriers rest on the dipoles of the film's faces, which the potential and the assumed amount of hydrogen set, and the standard errors leave that out. The potential feels no long-range field, and nothing keeps a film unpolarised. So a stack's barriers are for the film's middle, between faces whose own can differ by 2 eV. An insulator that is grown on a sheet may meet it quite differently, and its screening of the sheet's gap isn't included.", "A stack has a gap if r²SCAN gives it over 0.3 eV at its one k-point. The others are averaged in, and the mean is unsound if they are the majority.", "The learned potential treated Er as Y. DFT has Er with its 4f shell in the core, so the edges leave out any 4f levels.", "By our own rule, a cell is partly crystallised if its cations' strongest Bragg peak is over half a perfect crystal's. Glassy ones have 0.15 to 0.4 of it, and some lie between.", "The hybrid's gaps of these glasses can miss those of real films by about 2 eV either way. Silica's is 9.9 eV against a measured 8.9 (Afanas'ev and Stesmans, 2000).", "The quick quench leaves defects in some films, such as molecules of water, or silicon with under four anions."], "against_photoemission": "This very pair wasn't compared. In the check's TiO₂ on monolayer MoS₂, the barrier for holes is within 0.1 eV of one group's measured value. In the check's TiO₂ on multilayer MoS₂, the barrier for holes is 2.49 eV above one group's measured value. Those two groups' measurements conflict by about 2.5 eV, once the calculated change with thickness is allowed for. Nitrogen moves the valence edge, and this design may miss by another amount.", "this_stack": {"electron_barrier_ev": 0.479, "hole_barrier_ev": 1.494, "r2scan_gap_at_one_k_point_ev": 1.958}, "mean_of_all_stacks": {"electron_barrier_ev": 0.804, "hole_barrier_ev": 1.172, "percent_with_a_gap": 93.75}, "partly_crystallised": false, "strongest_bragg_peak_of_the_cations": 0.185, "closest_pair_across_without_hydrogen": {"atoms": "S–O", "angstrom": 3.01}, "hydrogens_on_no_anion": 0, "oxygens_with_two_or_more_hydrogens": 1, "quench_ps": 14.1, "structure_from_learned_potential": {"lattice_angstrom": [[11.0, 0.0, 0.0], [-5.5, 9.526, 0.0], [0.0, 0.0, 26.066]], "sites_fractional": [["Mo", 0.1639, 0.6627, 0.0563], ["S", 0.8318, 0.3299, 0.9965], ["S", 0.8321, 0.3302, 0.1158], ["Mo", 0.3305, 0.9958, 0.0573], ["S", 0.9979, 0.663, 0.9967], ["S", 0.9981, 0.6631, 0.1161], ["Mo", 0.1652, 0.1633, 0.057], ["S", 0.8315, 0.8285, 0.9966], ["S", 0.8318, 0.8302, 0.1159], ["Mo", 0.3316, 0.4968, 0.0569], ["S", 0.0006, 0.1638, 0.9967], ["S", 0.9978, 0.1632, 0.116], ["Mo", 0.4982, 0.8293, 0.0564], ["S", 0.1659, 0.497, 0.9969], ["S", 0.1644, 0.497, 0.1162], ["Mo", 0.4984, 0.3309, 0.0576], ["S", 0.1652, 0.9969, 0.9973], ["S", 0.1636, 0.9958, 0.1165], ["Mo", 0.665, 0.6628, 0.0566], ["S", 0.332, 0.3302, 0.9977], ["S", 0.331, 0.3306, 0.1169], ["Mo", 0.833, 0.9963, 0.0557], ["S", 0.4981, 0.6624, 0.9971], ["S", 0.4987, 0.6638, 0.1162], ["Mo", 0.6655, 0.1634, 0.0563], ["S", 0.3313, 0.8304, 0.997], ["S", 0.3304, 0.8283, 0.116], ["Mo", 0.8319, 0.4968, 0.0564], ["S", 0.4964, 0.1637, 0.9984], ["S", 0.4991, 0.163, 0.1167], ["Mo", 0.9979, 0.8291, 0.0564], ["S", 0.6644, 0.4959, 0.9973], ["S", 0.6668, 0.4981, 0.1167], ["Mo", 0.9987, 0.33, 0.0562], ["S", 0.665, 0.9964, 0.9965], ["S", 0.6674, 0.997, 0.115], ["Er", 0.2059, 0.1398, 0.7299], ["Ti", 0.9412, 0.762, 0.3565], ["Ti", 0.016, 0.9262, 0.4652], ["O", 0.8729, 0.408, 0.8511], ["O", 0.7506, 0.7077, 0.3478], ["O", 0.8207, 0.4104, 0.245], ["O", 0.7003, 0.5517, 0.6991], ["O", 0.5294, 0.0102, 0.7312], ["O", 0.4617, 0.5179, 0.7663], ["Ti", 0.4323, 0.0492, 0.3527], ["N", 0.0326, 0.903, 0.7192], ["O", 0.951, 0.6841, 0.6491], ["O", 0.8816, 0.5531, 0.5592], ["O", 0.2204, 0.5112, 0.7047], ["O", 0.129, 0.0588, 0.5154], ["Ti", 0.7161, 0.1225, 0.3686], ["Ti", 0.2075, 0.5714, 0.5084], ["O", 0.8521, 0.6573, 0.422], ["O", 0.8068, 0.4122, 0.4661], ["O", 0.5488, 0.7096, 0.4204], ["O", 0.3061, 0.2278, 0.5808], ["O", 0.6602, 0.9567, 0.405], ["O", 0.0165, 0.9192, 0.6103], ["O", 0.0913, 0.615, 0.4586], ["O", 0.5365, 0.2001, 0.4807], ["Ti", 0.829, 0.5803, 0.49], ["Ti", 0.002, 0.744, 0.5792], ["Ti", 0.7717, 0.2151, 0.8658], ["O", 0.6553, 0.5507, 0.4877], ["O", 0.9727, 0.4637, 0.3651], ["O", 0.1013, 0.3592, 0.4092], ["O", 0.0585, 0.0894, 0.4219], ["O", 0.8668, 0.3859, 0.7354], ["Er", 0.1445, 0.2638, 0.4784], ["Ti", 0.4811, 0.2784, 0.4233], ["O", 0.4426, 0.0895, 0.5737], ["O", 0.2913, 0.9536, 0.4947], ["O", 0.3315, 0.9654, 0.2946], ["Ti", 0.1351, 0.8716, 0.668], ["O", 0.7863, 0.2559, 0.5511], ["Ti", 0.6823, 0.2001, 0.7348], ["Ti", 0.6474, 0.9302, 0.7041], ["N", 0.366, 0.282, 0.4761], ["Ti", 0.5933, 0.7554, 0.5942], ["Ti", 0.128, 0.6124, 0.3238], ["O", 0.6013, 0.2082, 0.3789], ["Ti", 0.4804, 0.8103, 0.3722], ["N", 0.2598, 0.965, 0.7818], ["O", 0.2547, 0.6992, 0.3757], ["O", 0.1787, 0.7968, 0.5943], ["O", 0.7858, 0.129, 0.7043], ["O", 0.338, 0.761, 0.497], ["Ti", 0.656, 0.8629, 0.4684], ["Ti", 0.0592, 0.8508, 0.7869], ["O", 0.4637, 0.8508, 0.594], ["O", 0.0323, 0.2081, 0.5651], ["O", 0.103, 0.1851, 0.661], ["O", 0.1495, 0.5321, 0.5748], ["O", 0.5706, 0.3738, 0.597], ["Ti", 0.4595, 0.2133, 0.6315], ["Ti", 0.5498, 0.4348, 0.7351], ["Ti", 0.2239, 0.8105, 0.4394], ["O", 0.8285, 0.8892, 0.4652], ["O", 0.5871, 0.7456, 0.5242], ["Er", 0.2846, 0.6729, 0.6364], ["O", 0.1369, 0.4617, 0.2966], ["Ti", 0.8408, 0.4699, 0.7922], ["N", 0.9973, 0.9386, 0.8314], ["Er", 0.783, 0.4556, 0.6357], ["O", 0.4008, 0.9279, 0.4065], ["Ti", 0.1414, 0.0758, 0.3636], ["O", 0.7296, 0.1502, 0.7998], ["O", 0.7393, 0.8768, 0.7452], ["O", 0.0133, 0.9337, 0.3261], ["O", 0.0652, 0.2067, 0.7635], ["Er", 0.4796, 0.4761, 0.544], ["O", 0.4665, 0.7538, 0.7013], ["N", 0.63, 0.3482, 0.7807], ["Ti", 0.4253, 0.8735, 0.2719], ["O", 0.0335, 0.3864, 0.4985], ["O", 0.0033, 0.6765, 0.3149], ["O", 0.2309, 0.7892, 0.6969], ["Ti", 0.9697, 0.4213, 0.4308], ["O", 0.2356, 0.708, 0.2583], ["Ti", 0.665, 0.6246, 0.4063], ["O", 0.8659, 0.1301, 0.8785], ["Ti", 0.0583, 0.3153, 0.3399], ["O", 0.34, 0.1509, 0.3786], ["O", 0.8693, 0.1911, 0.3286], ["O", 0.4585, 0.7397, 0.3102], ["O", 0.2717, 0.0551, 0.6588], ["Er", 0.0159, 0.3116, 0.7027], ["Er", 0.8857, 0.0486, 0.8031], ["Ti", 0.3447, 0.8771, 0.7553], ["O", 0.5527, 0.4447, 0.3905], ["O", 0.9699, 0.7748, 0.5106], ["Ti", 0.3382, 0.1334, 0.5195], ["N", 0.3296, 0.7186, 0.7945], ["O", 0.8183, 0.2114, 0.4345], ["O", 0.4141, 0.3012, 0.695], ["O", 0.4317, 0.5939, 0.6066], ["Ti", 0.1154, 0.1183, 0.6005], ["O", 0.71, 0.8975, 0.6443], ["O", 0.9456, 0.655, 0.7902], ["O", 0.9401, 0.3758, 0.6341], ["O", 0.3069, 0.4855, 0.5007], ["Ti", 0.7064, 0.2103, 0.4886], ["Ti", 0.9741, 0.3406, 0.5695], ["Er", 0.819, 0.781, 0.6761], ["O", 0.7088, 0.6833, 0.6015], ["O", 0.1537, 0.2226, 0.3288], ["O", 0.6157, 0.2441, 0.6716], ["Ti", 0.4361, 0.9291, 0.5383], ["N", 0.5579, 0.9903, 0.3264], ["N", 0.1053, 0.8734, 0.4119], ["O", 0.5204, 0.9427, 0.2135], ["Ti", 0.3684, 0.6117, 0.747], ["O", 0.6094, 0.0005, 0.5031], ["O", 0.6007, 0.1577, 0.8954], ["H", 0.8451, 0.4954, 0.2634], ["H", 0.837, 0.354, 0.2693], ["H", 0.5437, 0.0321, 0.1987], ["H", 0.2404, 0.6313, 0.242], ["H", 0.5329, 0.0667, 0.9081], ["H", 0.0245, 0.9508, 0.8692], ["H", 0.5731, 0.2958, 0.8123], ["H", 0.2835, 0.6873, 0.8294]]}, "structure_after_r2scan": {"lattice_angstrom": [[11.0, 0.0, 0.0], [-5.5, 9.526, 0.0], [0.0, 0.0, 26.066]], "sites_fractional": [["Mo", 0.127, 0.5832, 0.0474], ["S", 0.795, 0.2507, 0.9877], ["S", 0.7939, 0.25, 0.107], ["Mo", 0.2928, 0.9158, 0.048], ["S", 0.9607, 0.5836, 0.9872], ["S", 0.9603, 0.5834, 0.1074], ["Mo", 0.1275, 0.0836, 0.0477], ["S", 0.7942, 0.7505, 0.9871], ["S", 0.7936, 0.7504, 0.107], ["Mo", 0.294, 0.417, 0.0472], ["S", 0.962, 0.0837, 0.9875], ["S", 0.9604, 0.0831, 0.1074], ["Mo", 0.4609, 0.7507, 0.0472], ["S", 0.1272, 0.4168, 0.9873], ["S", 0.1276, 0.4168, 0.1073], ["Mo", 0.4607, 0.2509, 0.0472], ["S", 0.1273, 0.9169, 0.9876], ["S", 0.1261, 0.9161, 0.1076], ["Mo", 0.6274, 0.5837, 0.0471], ["S", 0.2937, 0.2501, 0.9873], ["S", 0.2945, 0.2509, 0.1073], ["Mo", 0.7942, 0.9172, 0.047], ["S", 0.4605, 0.5839, 0.9873], ["S", 0.4609, 0.5839, 0.107], ["Mo", 0.6271, 0.0829, 0.0472], ["S", 0.2936, 0.7503, 0.9876], ["S", 0.2939, 0.7494, 0.1075], ["Mo", 0.7939, 0.4173, 0.0472], ["S", 0.4575, 0.0811, 0.9884], ["S", 0.4606, 0.0842, 0.1071], ["Mo", 0.9602, 0.75, 0.0473], ["S", 0.6275, 0.4172, 0.9871], ["S", 0.6275, 0.4174, 0.1071], ["Mo", 0.9613, 0.25, 0.0473], ["S", 0.6272, 0.9172, 0.9869], ["S", 0.628, 0.9169, 0.1071], ["Er", 0.2063, 0.1601, 0.7299], ["Ti", 0.9552, 0.7886, 0.3598], ["Ti", 0.027, 0.9508, 0.4683], ["O", 0.8865, 0.4256, 0.8516], ["O", 0.7646, 0.7368, 0.3516], ["O", 0.7611, 0.3243, 0.2516], ["O", 0.7081, 0.5739, 0.7002], ["O", 0.542, 0.0305, 0.733], ["O", 0.473, 0.5365, 0.7681], ["Ti", 0.448, 0.0798, 0.3578], ["N", 0.0416, 0.9249, 0.7209], ["O", 0.9581, 0.7046, 0.652], ["O", 0.8914, 0.5758, 0.5622], ["O", 0.2315, 0.5304, 0.7042], ["O", 0.1371, 0.0842, 0.5192], ["Ti", 0.7301, 0.152, 0.3718], ["Ti", 0.22, 0.5951, 0.512], ["O", 0.8641, 0.6824, 0.4252], ["O", 0.8193, 0.4371, 0.4691], ["O", 0.5577, 0.736, 0.4228], ["O", 0.3125, 0.2461, 0.5853], ["O", 0.6723, 0.9838, 0.4066], ["O", 0.0252, 0.9408, 0.6135], ["O", 0.1047, 0.6397, 0.4616], ["O", 0.5445, 0.2258, 0.4867], ["Ti", 0.8405, 0.6051, 0.4932], ["Ti", 0.0131, 0.7671, 0.5827], ["Ti", 0.7784, 0.2329, 0.8656], ["O", 0.6657, 0.5732, 0.4911], ["O", 0.9908, 0.4919, 0.3688], ["O", 0.1166, 0.3844, 0.4132], ["O", 0.0728, 0.1162, 0.4261], ["O", 0.882, 0.4074, 0.7371], ["Er", 0.1563, 0.2891, 0.483], ["Ti", 0.4951, 0.3094, 0.4287], ["O", 0.4515, 0.1106, 0.5781], ["O", 0.302, 0.9783, 0.4984], ["O", 0.335, 0.9884, 0.3027], ["Ti", 0.1489, 0.8916, 0.6712], ["O", 0.7954, 0.2794, 0.553], ["Ti", 0.6933, 0.221, 0.7353], ["Ti", 0.6621, 0.9539, 0.7048], ["N", 0.3763, 0.308, 0.4812], ["Ti", 0.6055, 0.7755, 0.5965], ["Ti", 0.1451, 0.6425, 0.3272], ["O", 0.6176, 0.2369, 0.3883], ["Ti", 0.493, 0.8382, 0.3747], ["N", 0.2671, 0.9749, 0.7849], ["O", 0.2717, 0.7269, 0.3795], ["O", 0.1892, 0.8183, 0.5991], ["O", 0.7963, 0.1517, 0.7023], ["O", 0.3485, 0.7858, 0.5002], ["Ti", 0.6654, 0.8883, 0.4705], ["Ti", 0.0678, 0.8727, 0.7885], ["O", 0.4748, 0.8719, 0.5974], ["O", 0.0415, 0.234, 0.5671], ["O", 0.1103, 0.206, 0.663], ["O", 0.1601, 0.5568, 0.5781], ["O", 0.578, 0.3963, 0.5993], ["Ti", 0.4664, 0.2365, 0.6353], ["Ti", 0.5599, 0.4533, 0.7367], ["Ti", 0.2385, 0.8343, 0.4429], ["O", 0.835, 0.906, 0.4651], ["O", 0.5993, 0.7693, 0.5263], ["Er", 0.2977, 0.6939, 0.6386], ["O", 0.1547, 0.4927, 0.3002], ["Ti", 0.853, 0.4895, 0.7937], ["N", 0.0135, 0.9691, 0.8317], ["Er", 0.7897, 0.4807, 0.6372], ["O", 0.4164, 0.9552, 0.41], ["Ti", 0.1573, 0.1052, 0.3677], ["O", 0.7473, 0.1717, 0.7989], ["O", 0.7548, 0.902, 0.7463], ["O", 0.0292, 0.9612, 0.3305], ["O", 0.069, 0.2276, 0.7636], ["Er", 0.493, 0.5009, 0.5471], ["O", 0.4802, 0.773, 0.7019], ["N", 0.6436, 0.3678, 0.7814], ["Ti", 0.4402, 0.9169, 0.2745], ["O", 0.0471, 0.4122, 0.5016], ["O", 0.0167, 0.7026, 0.3184], ["O", 0.2449, 0.8074, 0.6984], ["Ti", 0.9828, 0.4442, 0.4343], ["O", 0.2545, 0.7406, 0.2626], ["Ti", 0.6791, 0.654, 0.4099], ["O", 0.8689, 0.1444, 0.8787], ["Ti", 0.0747, 0.3449, 0.3436], ["O", 0.3562, 0.1814, 0.3837], ["O", 0.888, 0.2178, 0.3333], ["O", 0.4799, 0.7813, 0.3116], ["O", 0.2851, 0.0741, 0.6638], ["Er", 0.025, 0.3345, 0.7032], ["Er", 0.8949, 0.0702, 0.8042], ["Ti", 0.3566, 0.8949, 0.757], ["O", 0.5651, 0.4743, 0.3942], ["O", 0.9803, 0.799, 0.5143], ["Ti", 0.3495, 0.1568, 0.5237], ["N", 0.3411, 0.7348, 0.7947], ["O", 0.835, 0.2368, 0.4386], ["O", 0.4181, 0.3204, 0.6979], ["O", 0.4413, 0.6148, 0.608], ["Ti", 0.1202, 0.1391, 0.6015], ["O", 0.7245, 0.9168, 0.6455], ["O", 0.9509, 0.6758, 0.7921], ["O", 0.9463, 0.4015, 0.6364], ["O", 0.3182, 0.5073, 0.5056], ["Ti", 0.7162, 0.2355, 0.4905], ["Ti", 0.9826, 0.3666, 0.5723], ["Er", 0.8311, 0.8023, 0.6777], ["O", 0.7169, 0.6988, 0.6037], ["O", 0.17, 0.2512, 0.3327], ["O", 0.6261, 0.2713, 0.6742], ["Ti", 0.4482, 0.9535, 0.5424], ["N", 0.577, 0.034, 0.3267], ["N", 0.1174, 0.897, 0.4165], ["O", 0.5237, 0.9971, 0.2148], ["Ti", 0.3813, 0.63, 0.7466], ["O", 0.6195, 0.0253, 0.5055], ["O", 0.6015, 0.186, 0.8864], ["H", 0.8119, 0.4184, 0.2653], ["H", 0.7938, 0.2736, 0.2722], ["H", 0.5815, 0.0958, 0.206], ["H", 0.2662, 0.668, 0.2466], ["H", 0.5396, 0.1262, 0.9131], ["H", 0.0585, 0.9984, 0.8671], ["H", 0.589, 0.3131, 0.8134], ["H", 0.3002, 0.7036, 0.8305]]}, "definitions": "The barrier for holes is the channel's valence edge less the insulator's, and that for electrons is the insulator's conduction edge less the channel's. By our own rule, the glass's valence edge passes over one filled level for every 20 anions, which in oxides usually puts it 0.2 to 0.7 eV under the highest, and with nitrogen can put it further. Its conduction edge passes over up to as many empty levels that are spread over fewer than ten atoms.", "run_times": ["r²SCAN and HSE06 on the channel in our DFT code, 2 runs (3 to 12 atoms): 8 to 30 s each on 16 vCPUs (AMD EPYC, Intel Xeon).", "melt, quench and vibrations of the glass with PET-MAD, 6 runs (104 atoms): 1,837 to 2,797 s each on 4 vCPUs (AMD EPYC).", "r²SCAN relaxation of the glass in our DFT code, 6 runs (104 atoms): 182 to 659 s each on 16 vCPUs (AMD EPYC).", "levels of the glass in our DFT code, once with HSE06 and twice with dielectric-dependent PBE0, 6 runs (104 atoms): 311 to 528 s each on 16 vCPUs (AMD EPYC, Intel Xeon).", "melt and quench of the film with PET-MAD, 16 runs (127 atoms): 792 to 2,170 s each on 4 vCPUs (AMD EPYC, Intel Xeon).", "relaxation of the sheet on the film with PET-MAD and D3, 16 runs (163 atoms): 271 to 661 s each on 4 vCPUs (AMD EPYC, Intel Xeon).", "r²SCAN+rVV10 relaxation of the stack in our DFT code, 16 runs (163 atoms): 82 to 175 s each on 16 vCPUs (AMD EPYC)."]}